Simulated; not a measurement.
{"formula": "Ba2Ti5O9", "space_group": "Pmm2", "property": "band gap", "method": {"name": "HSE06, without phonons or spin–orbit coupling", "program": "dft", "known_error": "In our tests on seven magnetic oxides of Ti or V, HSE06's gap was 0.9 to 2.2 eV wider than the measured one."}, "notes": ["Those differ slightly, which adds to the error of any difference between the runs, and can by itself fail a check.", "Whether the gap is direct is judged in the zone of the magnetic cell, which is twice as large as the crystal's primitive cell and folds its bands.", "HSE06 can hold up moments and open a false gap in a compound that is really a metal, as many with one d electron or a mixed valence are.", "The remaining notes are on the crystal's structure and ground state.", "r²SCAN+U can choose the wrong magnetic order, or give one to a crystal that really has none.", "A U can give moments to a compound with one d electron that really has none, as it does the metal SrVO₃, and VO₂, whose ions really pair.", "With a U, an order of the d orbitals can distort a crystal far more than it really does."], "caution": "The crystal's structure or ground state is in some doubt; see the notes after the results.", "structure": {"cell": {"a": 4.041, "b": 12.231, "c": 4.023}, "sites": [["Ba", "2g", 0, 0.3349, 0], ["Ti", "1a", 0, 0, 0.4984], ["Ti", "1c", 0.5, 0, 0.9988], ["Ti", "1d", 0.5, 0.5, 0.4855], ["Ti", "2h", 0.5, 0.1779, 0.4997], ["O", "1a", 0, 0, 0.9997], ["O", "1b", 0, 0.5, 0.511], ["O", "1d", 0.5, 0.5, 0.0204], ["O", "2g", 0, 0.1681, 0.5046], ["O", "2h", 0.5, 0.1683, 0.0076], ["O", "2h", 0.5, 0.3379, 0.5106]], "relaxed_in": "r²SCAN+U (U = 1.4 eV on Ti)", "starting_structure": "a calculated one, made by putting other elements into a structure from the Materials Project or the Crystallography Open Database and relaxing it with the learned potential PET-OMat"}, "values": {"band_gap_eV": 0.37, "gap_type": "indirect", "least_direct_gap_eV": 0.63, "sizes_of_the_largest_moments_within_atomic_spheres_μB": {"Ti": 0.64}}, "ground_state": {"method": "r²SCAN+U", "program": "dft", "energy_above_hull_meV_per_atom": 40, "band_gap_eV": 0.17, "magnetic_order": "antiferromagnetic"}, "notes_on_the_results": {"notes": ["The remaining notes are on the crystal's structure and ground state.", "The crystal's relaxation began in space group P4/mmm with 16 atoms in the primitive cell, and didn't keep that symmetry.", "The lowest calculated mixture of competing phases rests on the fitted energy of Ti, with which that metal's compounds are usually off by 0.1 eV for each of its atoms, and seldom by over 0.3. Alloys and other metal-rich compounds of Ti are left out in r²SCAN+U, and one of them might lower the mixture.", "Against the structure on which the magnetic orders were first compared, the lowest one's relaxation shifts atoms by up to 0.07 Å."]}, "run_times": {"this_property": ["HSE06 single point with band energies, 2 runs (32 atoms, 20 k-points, spin-polarised): 2.3 min (bands at 5 k-points) and 3.0 min (bands at 10 k-points) on 16 vCPUs (AMD EPYC).", "PBEsol+U single point, 2 runs (32 atoms, 6 k-points, spin-polarised): 15 s each on 4 vCPUs (AMD EPYC).", "PBEsol+U search for the lowest filling of the orbitals (32 atoms, 6 k-points, spin-polarised, light settings): 88 s on 4 vCPUs (AMD EPYC).", "HSE06 single point with band energies (32 atoms, 20 k-points, bands at 10 k-points, spin-polarised): 14 min on 16 vCPUs (AMD EPYC).", "Together these used 5.2 vCPU-hours."]}}